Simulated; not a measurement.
{"formula": "YPd4In3", "space_group": "P4/mmm", "property": "orbital make-up of the electronic states", "method": {"name": "r²SCAN, with Löwdin's projections of the states", "program": "our DFT code", "known_error": "In our tests on 61 crystals, our DFT code and VASP agreed within 0.05 eV on a centre and 1 point on a share nine times in ten, but another choice of orbitals often changes a share by 10 to 60% of itself, and typically moves a centre by 0.1 eV, or by 0.3 for an early metal's d and 0.7 for a metal's p."}, "notes": ["Our DFT code projects the states on free atoms' orbitals, made orthogonal by Löwdin's method, and our own script averages over energy, so counts and shares are approximate.", "A shell's centre is the mean energy of the middle 80% of its filled states, over all its element's atoms, and its marks are the means around their 10% and 90% points. Its count includes its share of the bonds, so a formally empty shell has one too.", "Energies are from the Fermi level, and states are counted down to −12 eV, or −17 for Y 4d, In 5s and In 5p. A shell may have gaps between its marks, so its centre is a mean and needn't be a level. Weight in a distant band can pull a mark far out, and the centre too.", "Densities of states are of both spins, and are converged to about 5%, except beside narrow peaks and in dips. Those at the Fermi level are averaged over about 0.1 eV, so beside a steep edge they take in its tail.", "The rest of the states lies in shells that aren't named, such as most elements' outer s, or in no orbital, as between the atoms. Most metals' empty p shells aren't projected on, so their neighbours' counts and shares take in part of that weight.", "The d shell of Y is wide enough to take in part of the neighbours' states, so its weight in the filled states and at the Fermi level can be too high.", "These states are calculated without spin–orbit coupling, which would split In 5p."], "structure": {"cell": {"a": 4.683, "c": 6.706}, "sites": [["Y", "1a", 0, 0, 0], ["Pd", "4i", 0, 0.5, 0.2652], ["In", "1b", 0, 0, 0.5], ["In", "1c", 0.5, 0.5, 0], ["In", "1d", 0.5, 0.5, 0.5]], "relaxed_in": "r²SCAN", "starting_structure": "a calculated one from the Alexandria database"}, "values": {"filled_shells": {"Y 4d": {"electrons_per_atom": 1.9, "centre_eV": -3.01, "lower_mark_eV": -6.1, "upper_mark_eV": -0.4}, "Pd 4d": {"electrons_per_atom": 9.3, "centre_eV": -3.3, "lower_mark_eV": -4.6, "upper_mark_eV": -2.1}, "In 5s": {"electrons_per_atom": 1.1, "centre_eV": -6.38, "lower_mark_eV": -8.5, "upper_mark_eV": -1.8}, "In 5p": {"electrons_per_atom": 2.1, "centre_eV": -3.34, "lower_mark_eV": -6.8, "upper_mark_eV": -0.5}}, "states_at_the_fermi_level_per_eV_per_atom": 0.41, "mean_states_per_eV_per_atom_in_ranges_from_the_fermi_level": {"−1.5 to 0 eV": 0.43, "−0.3 to 0 eV": 0.44, "0 to 0.3 eV": 0.41, "0 to 1.5 eV": 0.39}, "shares_at_the_fermi_level_percent": {"In 5p": 35, "Pd 4d": 27, "Y 4d": 19, "In 5s": 8, "the rest": 12}, "states_at_the_fermi_level_per_eV_per_atom_of_its_element": {"Y 4d": 0.61, "Pd 4d": 0.22, "In 5s": 0.084, "In 5p": 0.39}}, "ground_state": {"method": "r²SCAN", "program": "our DFT code", "energy_above_hull_meV_per_atom": 33, "magnetic_order": "none"}, "repeats": [{"of": "the analysis of the shells", "report": ["Our own script projected VASP's r²SCAN states of our DFT code's structure on free atoms' orbitals, made orthogonal by Löwdin's method, so counts and shares are approximate.", "Filled states per atom, of the shells that this analysis covers, with their centre, and in brackets their mean energies around the 10% and the 90% mark: Y 4d, 2.0 electrons at −3.06 eV (−6.25 to −0.38); Pd 4d, 9.3 electrons at −3.30 eV (−4.56 to −2.07); In 5s, 1.0 electrons at −6.36 eV (−8.55 to −1.69); In 5p, 2.1 electrons at −3.37 eV (−6.94 to −0.50).", "Energies are from the Fermi level, and states are counted down to −12 eV, or −17 for Y 4d, In 5s and In 5p. A shell may have gaps between its marks, and a little weight in a distant band can pull either one far out. The d shell of Y is wide enough to take in part of its neighbours' states, so its count can be too high."]}, {"of": "the analysis of the Fermi level", "report": ["Our own script projected VASP's r²SCAN states of our DFT code's structure on free atoms' orbitals, made orthogonal by Löwdin's method, so counts and shares are approximate.", "States at the Fermi level, per eV and per atom of each element: Y 4d 0.587, Pd 4d 0.214, In 5s 0.083 and In 5p 0.368. So the states there are 18% Y 4d, 27% Pd 4d, 8% In 5s, 35% In 5p and 12% in other orbitals. The d shell of Y is wide enough to take in part of its neighbours' states, so its share can be too high.", "All the states, of both spins, per eV and atom: 0.399 at the Fermi level. Below it they average 0.441 over 0.3 eV and 0.429 over 1.5 eV, and above it 0.410 and 0.388.", "Within 1.5 eV of the Fermi level, and averaged over about 0.1 eV, that density is highest (0.52) at +1.40 eV. It is lowest (0.26) at the lower end of that range."]}], "notes_on_the_results": {"notes": ["Within 1.5 eV of the Fermi level the density of states, per eV and atom and averaged over about 0.1 eV, is highest (0.52) at +1.40 eV. Within 1.5 eV of the Fermi level it is lowest (0.26) at the lower end of that range."]}, "run_times": {"this_property": ["Our DFT code, r²SCAN single point with density of states (8 atoms, 384 k-points, 1,960-point k-mesh for the density of states): 15 s on 16 vCPUs (AMD EPYC)."]}}